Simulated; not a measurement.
{"formula": "Bi2Fe4O9", "space_group": "Pbam", "property": "relaxed structure and ground state", "method": {"name": "LAK", "program": "VASP 6.6.1", "in_general": "The crystal is relaxed with density functional theory in VASP, a plane-wave PAW code, using LAK, a meta-GGA functional, with spin. DFT starts from a learned potential's guess (PET-MAD or PET-OMat) where that lies near the starting structure, and from the starting structure too where the guess goes far. A few collinear magnetic orders are tried wherever a moment survives, and the relaxation keeps the starting symmetry unless such an order lowers it. All this is at 0 K, for perfectly ordered crystals, without zero-point energy, spin–orbit coupling, a Hubbard U or long-range dispersion forces. VASP gives the energies, forces and stresses, and our own optimiser moves the atoms and the cell, with the stress corrected for the finite cutoff.", "caveats": ["Spin–orbit coupling, which is left out, may narrow this gap. In our tests on 266 insulators with bismuth, pooled over methods from PBE and r²SCAN to hybrids and G₀W₀, it took 0.45 eV off the gap in the median, and up to 1.7."]}, "values": {"volume_Å3_per_atom": 14.0, "density_g_per_cm3": 6.21, "formation_energy_eV_per_atom": -1.685, "band_gap_eV": 2.05, "least_direct_gap_eV": 2.06, "magnetic_order": "antiferromagnetic", "net_spin_moment_μB_per_formula_unit": 0.0, "largest_atomic_spin_moment_μB": 3.91}, "structure": {"cell": {"a": 8.107, "b": 8.548, "c": 6.061}, "sites": [["Bi", "4g", 0.1807, 0.3225, 0], ["Fe", "4e", 0, 0, 0.2605], ["Fe", "4h", 0.1477, 0.6619, 0.5], ["O", "2d", 0, 0.5, 0.5], ["O", "4g", 0.1484, 0.0682, 0], ["O", "4h", 0.1365, 0.0893, 0.5], ["O", "8i", 0.1281, 0.7927, 0.2435]], "relaxed_in": "LAK", "starting_structure": "a measured one from the Crystallography Open Database", "before_relaxation": {"space_group": "Pbam", "cell": {"a": 7.905, "b": 8.428, "c": 6.005}, "sites": [["Bi", "4g", 0.1761, 0.3285, 0], ["Fe", "4e", 0, 0, 0.257], ["Fe", "4h", 0.149, 0.666, 0.5], ["O", "2d", 0, 0.5, 0.5], ["O", "4g", 0.143, 0.085, 0], ["O", "4h", 0.137, 0.082, 0.5], ["O", "8i", 0.127, 0.802, 0.243]]}}, "measured": ["Measured at an unlisted temperature: a = 7.905 Å, b = 8.428 Å and c = 6.005 Å (Niizeki and Wachi, Zeitschrift für Kristallographie 127, 173, 1968; COD 9008148). The relaxed volume is 5.0% larger. In the measured cell, the relaxed fractional coordinates put every atom within 0.15 Å of its measured place."], "notes_on_the_results": {"notes": ["Relaxed Bi₂Fe₄O₉: space group Pbam, 30 atoms in the primitive cell, 14.00 Å³ per atom, 6.21 g/cm³", "Neighbours: Bi has 4 O (2 at 2.16, 1 at 2.19 and 1 at 2.52 Å) [BiO₄, all to one side, with angles of 73, 86, 88 and 153°]. Fe1 has 6 O (2 at 1.98, 2 at 2.06 and 2 at 2.07 Å) [FeO₆ octahedron, angles 81 to 97°]. Fe2 has 4 O (1 at 1.83, 1 at 1.86 and 2 at 1.92 Å) [FeO₄ tetrahedron, angles 106 to 113°]. O1 has 2 Fe at 1.83 Å (180° apart). O2 has 2 Fe at 2.07 Å and 2 Bi at 2.19 and 2.52 Å. O3 has 3 Fe (1 at 1.86 and 2 at 1.98 Å). O4 has 2 Fe at 1.92 and 2.06 Å and 1 Bi at 2.16 Å. The shortest Fe–Fe distance is 2.90 Å and Bi–Fe 3.39 Å.", "DFT ends in this structure both from the starting structure and from a learned potential's guess.", "Formation energy: −1.685 eV per atom, from rhombohedral Bi (space group R-3m), ferromagnetic bcc Fe (space group Im-3m) and O₂ molecules.", "Magnetism: antiferromagnetic, with no net moment. Spins are parallel out to 2.90 Å, and opposed in all of the Fe1–Fe1 pairs at 3.16 Å and in half of the Fe1–Fe2 pairs at 3.45 Å. The pairs that O bridges at over 140° are Fe–O–Fe at 3.66 Å (180°), all opposed. The moments within atomic spheres, whose radii are about 0.4 of each atom's shortest bond and so grow with it, are Fe1 ±3.91; Fe2 ±3.66 and ±3.63; O3 ±0.06; O4 ±0.21 and ±0.03 μB.", "This is the lowest state found from 32 collinear starts. On the structure relaxed from parallel spins, rougher runs with fewer k-points give the states these energies in meV per Fe, by the share of pairs that are opposed: this order (none of Fe1–Fe1 at 2.95 Å, all at 3.13 Å, half of Fe1–Fe2 at 3.44 Å, all of Fe2–Fe2 at 3.72 Å and half at 4.33 Å), −218; none of Fe1–Fe1 at 2.95 Å, all at 3.13 Å, all of Fe1–Fe2 at 3.44 Å, none of Fe2–Fe2 at 3.72 Å and none at 4.33 Å, −186; none of Fe1–Fe1 at 2.95 Å, none at 3.13 Å, all of Fe1–Fe2 at 3.44 Å, none of Fe2–Fe2 at 3.72 Å and none at 4.33 Å, −176; parallel, 0. With each relaxed and with the full k-points, this state lies 233 meV per Fe below parallel spins. The list leaves out further states, from −164 up.", "This order shifts atoms by up to 0.02 Å, which is averaged out in the structure above. Before that averaging, Fe1 has 6 O at 1.98 to 2.08 Å.", "Band gap (LAK): 2.05 eV, indirect. The least direct gap is 2.06 eV. That is in the zone of the magnetic cell, which is twice as large as the crystal's primitive cell and folds its bands. Spin–orbit coupling, which is left out, may narrow this gap. In our tests on 266 insulators with bismuth, pooled over methods from PBE and r²SCAN to hybrids and G₀W₀, it took 0.45 eV off the gap in the median, and up to 1.7."]}, "run_times": {"this_calculation": ["The learned potential PET-OMat, first guess at the structure, which DFT may not use (30 atoms): 10 s on 4 vCPUs (AMD EPYC).", "VASP, LAK single point, 31 runs (spin-polarised): from 5.2 min (30 atoms, 12 k-points, light settings) to 2.5 h (60 atoms, 24 k-points) on 16 vCPUs, summing to 11 h.", "VASP, LAK single point, 8 runs (30 atoms, light settings): from 25 min (12 k-points) to 39 min (16 k-points, spin-polarised) on 4 vCPUs (AMD EPYC), summing to 4.3 h.", "The learned potential PET-OMat, finite-difference Hessian to precondition DFT's relaxation, 5 runs: from 10 s (30 atoms) to 16 s (60 atoms) on 4 vCPUs, summing to 66 s.", "VASP, LAK relaxation, 2 runs (30 atoms, spin-polarised): 45 min (3×3×3 k-mesh, 4 steps) and 53 min (12 k-points, 6 steps) on 16 vCPUs (AMD EPYC).", "VASP, LAK relaxation, 3 runs (60 atoms, spin-polarised): from 1.7 h (24 k-points, 3 steps) to 3.3 h (8 k-points, 7 steps) on 32 vCPUs, summing to 7.0 h.", "VASP, LAK single point with band energies (60 atoms, 24 k-points, bands at 58 k-points, spin-polarised): 3.5 h on 32 vCPUs (Intel Xeon).", "Together these used 549 vCPU-hours."]}}